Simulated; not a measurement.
{"formula": "BaNi2Cu", "space_group": "R3m", "property": "optical response and colour of a metal", "method": {"name": "r²SCAN", "program": "dft", "known_error": "In our tests on 21 metals, its reflectance near 633 nm missed the measured one by 4 percentage points in the median, but by 19 to 28 in copper, TiN and AuAl₂, and in an earlier test by 38 in VN."}, "notes": ["The spectrum is that of independent particles, without local fields or spin–orbit coupling. The free electrons' damping isn't calculated, but taken as 0.1 eV. The transitions between bands are smeared by 0.1 eV, and their lifetimes, which would smooth peaks and dips, are left out.", "A reflectance is a flat surface's at normal incidence, and the colour is that of its mirror reflection in daylight. They and ε are means over polarisations. The film is free-standing and has that mean ε, and the sunlight is AM1.5G. The sphere is far smaller than the wavelength, and a value for a range is a mean over photon energy.", "r²SCAN puts the filled d bands of Cu too high, so any transitions from them begin too low, in a true metal by some tenths of an eV. These are the figures of the magnetic order that is given, and can change much with that order. The plasma energy and colour can be far off if the moments are false.", "The lowest plasmon is taken as the first energy at which ε₁ rises through zero with an ε₂ under 2, or under 5 if that zero is sharp. The strongest peak of energy loss can lie far higher."], "caution": "The crystal's structure or ground state is in some doubt; see the notes after the results.", "structure": {"cell": {"a": 4.133, "c": 16.121}, "sites": [["Ba", "3a", 0, 0, 0], ["Ni", "3a", 0, 0, 0.1816], ["Ni", "3a", 0, 0, 0.5046], ["Cu", "3a", 0, 0, 0.8162]], "relaxed_in": "r²SCAN", "starting_structure": "a calculated one from the Alexandria database"}, "values": {"unscreened_plasma_energy_of_free_electrons_eV": 4.26, "least_unscreened_plasma_energy_over_polarisations_eV": 2.4, "polarisation_of_plasmon_and_onset": "across c", "lowest_plasmon_eV": 6.92, "interband_onset_eV": null, "reflectance_percent": {"450 nm": 53, "550 nm": 54, "633 nm": 54, "650 nm": 54}, "permittivity_at_633_nm": {"ε1": -0.79, "ε2": 17}, "interband_ε2": {"0.5 eV": 14, "0.75 eV": 17, "1 eV": 18, "1.25 eV": 19, "1.5 eV": 18, "2 eV": 17, "3 eV": 10, "5 eV": 3.7}, "plasmonic_quality_−ε1/ε2_at_633_nm": 0.05, "colour_CIELAB": {"L*": 78, "a*": 1, "b*": 1, "C*": 1}, "sunlight_absorbed_by_an_opaque_piece_percent": 45, "daylight_through_a_10_nm_film_percent": 31, "width_of_hyperbolic_range_eV": 0.02, "absorption_of_a_small_sphere_in_water_um2_per_um3": {"400 to 700 nm": 18, "700 to 1350 nm": 5.2}, "mean_interband_ε2_from_800_to_2500_nm": 18}, "ground_state": {"method": "r²SCAN", "program": "dft", "energy_above_hull_meV_per_atom": 29, "magnetic_order": "ferromagnetic", "kind_of_order_is_decided_in_this_method": false}, "notes_on_the_results": {"notes": ["The free electrons' plasma energy is 4.26 eV (4.9 across c and 2.4 along c). The plasmon is given for light polarised across c, where the crystal conducts best. With the transitions between bands, the lowest plasmon lies at 6.92 eV, where that polarisation's ε₁ rises through zero and ε₂, with the free electrons' part, is 2.0. By axis, the lowest plasmons are: 6.92 eV across c and none under 8 eV (a zero at 0.56 eV is too damped) along c.", "Up to 8 eV, the mean ε₂ of the transitions between bands has a local peak of 20 at 1.4 eV. For light polarised across c, the ε₂ of the transitions between bands is already over 1 at 0.3 eV, the lowest energy that is looked at, so no onset is given. A clear window, in which it stays under 1 just above the plasmon, is looked for only where the plasmon lies under 5 eV.", "At 633 nm, by axis, ε is −6.4 + 18i across c and 10 + 15i along c. Depending on the polarisation, it reflects 60% across c and 43% along c, a contrast of 17 points.", "Between 0.5 and 5 eV, a small sphere of it in water absorbs with its most prominent peak at 4.84 eV, where its cross-section for each volume is 123 μm² per μm³ and ε is −2.2 + 3.1i for the polarisation that absorbs most. The sphere's plasmon needs ε₁ near −3.5 and a small ε₂.", "From 0.56 eV to 3.51 eV, ε₁ is negative for one polarisation and positive for another, and that is the widest of several such stretches. But to count as hyperbolic it has to be larger in size than ε₂ in both, and no such range is 0.05 eV wide. Within that stretch it comes nearest at 0.67 eV, where ε is −35 + 32i across c and 5.5 + 5.2i along c.", "The remaining notes are on the crystal's structure and ground state.", "Another structure of this formula, one from Alexandria in space group R-3m, lies 11 meV per atom below the crystal.", "The magnetic order is undecided, since the lowest states are too close to rank with confidence. DFT often gives a metal weak moments that the real one lacks, so this one's may not be real."]}, "run_times": {"this_property": ["r²SCAN single point with independent-particle optics (4 atoms, 3,456 k-points, 73 bands, k·p interpolation between the k-points, spin-polarised): 81 s on 16 vCPUs (AMD EPYC)."]}}